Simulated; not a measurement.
{"formula": "Pt2InAl", "space_group": "Pmmm", "property": "plasma frequency and Fermi velocity", "method": {"name": "r²SCAN", "program": "The DFT code and BoltzTraP2 26.3.1", "known_error": "In our tests on 28 metals, its plasma frequencies missed the measured ones by 13% in the median and were mostly too high, most of all in the magnets Fe and FeSn, at 1.7 and 2.6 times the measured."}, "notes": ["BoltzTraP2 interpolated the bands from 504 irreducible k-points. The sums over the Fermi surface are at 300 K, without spin–orbit coupling. The plasma frequency is Drude's, unscreened. All electrons are taken to have one mean free path λ, which isn't calculated. Correlations that make electrons heavier are left out."], "values": {"plasma_frequency_eV": 6.54, "rms_fermi_velocity_1e5_m_per_s": 10.0, "resistivity_times_mean_free_path_1e-16_ohm_m2": 12.6, "lowest_plasma_frequency_eV": 5.23, "highest_plasma_frequency_eV": 7.25, "resistivity_times_mean_free_path_along_best_axis_1e-16_ohm_m2": 10.9, "resistivity_times_mean_free_path_along_worst_axis_1e-16_ohm_m2": 18.0}, "structure": {"cell": {"a": 2.868, "b": 3.253, "c": 6.9}, "sites": [["Pt", "2q", 0, 0, 0.2871], ["In", "1f", 0.5, 0.5, 0], ["Al", "1h", 0.5, 0.5, 0.5]], "relaxed_in": "r²SCAN", "starting_structure": "a calculated one from the Alexandria database"}, "ground_state": {"method": "r²SCAN", "program": "dft", "energy_above_hull_meV_per_atom": 101, "magnetic_order": "none"}, "notes_on_the_results": {"notes": ["The plasma frequency is 7.25 eV along b, 6.95 along c and 5.23 along a, with a root mean square of 6.54. On their own k-mesh, these sums have 0.26 states per eV and atom at the Fermi level.", "The resistivity times λ is 10.9 × 10⁻¹⁶ Ω m² along c, 11.0 along b and 18.0 along a, with a harmonic mean of 12.6.", "The remaining notes are on the crystal's structure and ground state.", "The crystal's relaxation began in space group P2/m with 4 atoms in the primitive cell, and ended within 0.03 Å of the higher symmetry of space group Pmmm."]}, "run_times": {"this_property": ["r²SCAN single point with band energies, 3 runs (4 atoms, 700 k-points): from 7 s (bands at 320 k-points) to 15 s (bands at 504 k-points) on 4 vCPUs, summing to 33 s.", "BoltzTraP2, band interpolation and Boltzmann transport, 2 runs (4 atoms): 8 s (4 bands, 195 irreducible k-points) and 13 s (5 bands, 504 irreducible k-points) on 4 vCPUs (AMD EPYC).", "Together these used 3.6 vCPU-minutes."]}}